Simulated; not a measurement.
{"formula": "Sr2CaCu4O8", "space_group": "Cmmm", "property": "Bader charges", "method": {"name": "r²SCAN, with Bader's analysis of the density", "program": "our DFT code", "known_error": "In our tests on over 100 crystals, our DFT code's and VASP's mean charges of an element differed by 0.01 e in the median, and by about 0.3 e at most, in perchlorates, where our DFT code's match a calculation with all the electrons."}, "notes": ["Sites are numbered by element in the order of the structure's list, and are given only where an element's atoms differ by 0.05 e or more.", "A Bader charge is not an oxidation state: in a salt it's usually smaller, and in an alloy it also counts how the atoms share the space.", "Our own script averages the atoms' charges, and gives any maximum of the density on a bond between two like atoms of a non-metal or metalloid to those atoms.", "Electrons between the atoms, as in an electride, count as an atom's unless the density has a maximum there."], "caution": "The crystal's structure or ground state is in some doubt; see the notes after the results.", "structure": {"cell": {"a": 3.779, "b": 26.743, "c": 3.727}, "sites": [["Sr", "4i", 0, 0.1309, 0], ["Ca", "2a", 0, 0, 0], ["Cu", "4j", 0, 0.2879, 0.5], ["Cu", "4j", 0, 0.4364, 0.5], ["O", "4i", 0, 0.4421, 0], ["O", "4j", 0, 0.0585, 0.5], ["O", "4j", 0, 0.2176, 0.5], ["O", "4j", 0, 0.3553, 0.5]], "relaxed_in": "r²SCAN", "starting_structure": "a calculated one, made by putting other elements into a structure from the Materials Project or the Crystallography Open Database and relaxing it with the learned potential PET-OMat"}, "values": {"mean_charges_e": {"Sr": 1.62, "Ca": 1.58, "Cu": 1.16, "O": -1.18}, "charges_of_unlike_sites_e": {"Cu1": 1.13, "Cu2": 1.2, "O1": -1.2, "O2": -1.21, "O3": -1.09, "O4": -1.24}, "mean_basin_volumes_Å3": {"Sr": 16.3, "Ca": 10.9, "Cu": 10.8, "O": 12.7}}, "ground_state": {"method": "r²SCAN", "program": "our DFT code", "energy_above_hull_meV_per_atom": 23, "magnetic_order": "none", "kind_of_order_is_decided_in_this_method": false}, "notes_on_the_results": {"notes": ["The remaining notes are on the crystal's structure and ground state.", "The magnetic order is undecided, since the lowest states are too close to rank with confidence.", "By the formula's charges, there are holes on its Cu or its anions, which r²SCAN may spread too far. So the real crystal may have moments or a gap, as most other salts with such holes do in our calculations."]}, "run_times": {"this_property": ["Our DFT code, r²SCAN single point with Bader charges (15 atoms, 448 k-points): 15 s on 16 vCPUs (AMD EPYC)."]}}